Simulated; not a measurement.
{"step": "NH* + O* → OH* + N*", "face": "NiAl(100)", "about": "Part of a network of reactions for the thermal atomic layer deposition of NiAl on itself. The slab was cut from the crystal at rev-vdW-DF2's lattice (a = 2.881 Å), and is 8.6 Å thick, with its lowest 57% of atoms held and Al outermost. In rev-vdW-DF2 its surface energy is 26% above that of the lowest face that was tried, (110), at chemical potentials midway between those of the film's equilibria with its two neighbouring solids. In rev-vdW-DF2's tests of this slab with Cl, CO and an adatom, a finer k-mesh than the energies' moved an energy of adsorption by up to 0.02 eV (1.4%), a wider cell (where the site was the same) by 0.007 eV (0.4%), and more held layers by 0.03 eV (1.9%), where the percentages are of those energies' mean size.", "method": "Plane-wave PAW DFT in our DFT code. rev-vdW-DF2 made the structures and vibrations, from starts that learned potentials proposed, and r²SCAN+rVV10, optB88-vdW and RPBE are single points on those structures. optB88-vdW is close kin to rev-vdW-DF2, so their agreement shows little, and RPBE has no dispersion, so it binds large fragments too weakly. A star marks what is adsorbed. Each fragment is alone in its cell on a clean face, where a film that grows is crowded and rough. Energies are electronic, with no zero-point energy unless they say so. The slab is Al48Ni36, with its lowest 48 atoms held, in a cell of 1.00 nm² by 25 Å, with a dipole correction. Its k-mesh is 2×2 shifted for structures and 3×3 shifted for energies, which are extrapolated from a Gaussian smearing of 0.2 eV. Each energy had a search for lower electronic states. rev-vdW-DF2's also tested for a magnet, and the other methods have spin only where it found one. Wavenumbers are with the slab held still, so by the reduced mass the stretch of a bond to one of its atoms is too low, by up to about half where that atom is much the lighter. Reactants and products are each at their lowest found, and apart, from runs that aren't among those timed here. Atoms count as bonded within 1.22 times the sum of their covalent radii plus 0.1 Å, and hollows of different stacking aren't told apart.", "search": "The learned potential PET-MAD began 18 scans and 40 guesses with the bonds half made, and refined the lowest, which it also tried at 24 other places. Another learned potential climbed from 32 copies of the lowest tops. DFT tried 3 of the lowest paths, and a lower one may exist. Moves between sites and conformers are taken to be faster than the step. One calculator jumped between all these structures, which is the likely cause of any warning on its trajectory's energy.", "known_errors": ["Against 15 barriers of small molecules on Ru, Rh, Ir and NiAl, derived from measurements (three are those of functionals that match molecular beams, one of them RPBE), the mean absolute error was 0.41 eV (46% of the mean size) in rev-vdW-DF2, 0.50 (55%) in r²SCAN+rVV10, 0.35 (39%) in optB88-vdW and 0.16 (18%) in RPBE. On average rev-vdW-DF2 put the 7 from the gas 0.56 eV (77%) too low, the 5 splittings on the surface 0.29 eV (31%) too low and the 3 recombinations 0.28 eV (22%) too high. In rev-vdW-DF2, 29 differences between them of over 0.2 eV (0.87 on average) were 58% off, and 86% had the right sign. So rev-vdW-DF2 missed our pass mark (0.2 eV and 25%, with differences under 50% off and 85% right in sign). RPBE met it. Trends between faces are barely tested. No measured case had a halogen, a precursor or a large ligand, or was on Mo or a silicide.", "A random 162 steps were searched again on PET-MAD alone, about three times as hard and from another seed. In rev-vdW-DF2 its top was over 0.1 eV lower (about 14% of a typical barrier) in 24, and that much higher in 11. Only 10 of the lower ones were converged saddles that lead to the products, and those were at most 0.5 eV lower.", "As a test of the program alone, VASP made r²SCAN+rVV10 single points on the same structures for 1099 steps of smaller fragments without spin. Its barriers differed from our DFT code's by a mean 0.004 eV (0.6% of their mean size), and by at most 0.03."], "outcome": "The top is a saddle that was converged on DFT's forces, with a negative curvature along its mode. DFT relaxations from its two sides gave the structures before and after it. Those could stop at 0.05 eV/Å, so either may be a shelf and no true minimum.", "top_above_the_reactants_eV": {"rev-vdW-DF2": 1.16, "r²SCAN+rVV10": 1.12, "optB88-vdW": 1.29, "RPBE": 1.26, "range": "0.17 eV, 14% of their mean size (0.17 eV without RPBE)"}, "reaction_energy_eV": {"rev-vdW-DF2": 0.17, "r²SCAN+rVV10": 0.0, "optB88-vdW": 0.31, "RPBE": 0.26, "range": "0.31 eV, 168% of their mean size (0.31 eV without RPBE)", "signs": "too near zero to tell"}, "rates": {"about": "By transition-state theory, at kT/h over the highest in free energy of the top and the two sides, with no tunnelling, diffusion or count of equivalent paths. Where two fragments meet, a constant is per site, and is to be multiplied by both coverages. The adsorbate's atoms vibrate harmonically on a rigid slab, with imaginary modes and those under 50 cm⁻¹ raised to that, which understates the entropy of what is loosely bound.", "°C": [200, 300, 400], "forward": {"rev-vdW-DF2_zero_point_change_to_the_top_eV": -0.02, "rev-vdW-DF2_prefactor_over_the_top_at_300_°C_per_s": "4.4e+12", "log10_rate_constant_per_s": {"rev-vdW-DF2": [0.5, 2.6, 4.1], "r²SCAN+rVV10": [1.0, 3.0, 4.4], "optB88-vdW": [-0.9, 1.5, 3.2], "RPBE": [-0.6, 1.7, 3.3], "range": [1.9, 1.5, 1.2], "range_without_RPBE": [1.9, 1.5, 1.2]}}, "backward": {"rev-vdW-DF2_zero_point_change_to_the_top_eV": 0.0, "rev-vdW-DF2_prefactor_over_the_top_at_300_°C_per_s": "3.0e+12", "log10_rate_constant_per_s": {"rev-vdW-DF2": [1.9, 3.8, 5.0], "r²SCAN+rVV10": [0.7, 2.7, 4.1], "optB88-vdW": [2.1, 3.9, 5.2], "RPBE": [1.8, 3.7, 5.0], "range": [1.4, 1.2, 1.1], "range_without_RPBE": [1.4, 1.2, 1.1]}}}, "in_rev-vdW-DF2": {"apart": {"NH*": "N to 3 Al", "O*": "O to 2 Al", "N*": "N to 4 Al and 1 Ni", "OH*": "O to 2 Al"}, "along_the_path": {"before": {"eV_against_the_top_on_the_structures_mesh": -1.13, "parting_N1–H2_Å": 1.02, "forming_H2–O3_Å": 2.54, "bonded": "N to 2 Al; O to 2 Al"}, "top": {"eV_against_the_top_on_the_structures_mesh": 0.0, "parting_N1–H2_Å": 1.75, "forming_H2–O3_Å": 1.01, "bonded": "N to 2 Al; O to 2 Al"}, "after": {"eV_against_the_top_on_the_structures_mesh": -0.33, "parting_N1–H2_Å": 2.53, "forming_H2–O3_Å": 0.98, "bonded": "N to 3 Al; O to 2 Al"}}, "at_the_top": {"bonds_to_the_slab_Å": {"N1–Al(s)": [1.81, 1.82], "O3–Al(s)": [1.9, 1.93]}, "own_bonds_Å": {"H2–O3": 1.01}, "bader_charge_e": -2.95, "bader_charges_e": {"N1": -2.01, "H2": 0.58, "O3": -1.52}, "work_function_eV": {"clean": 4.22, "with_it": 4.28}, "largest_move_of_a_slab_atom_Å": 0.2, "wavenumbers_cm-1": "116i 274 297 409 528 627 748 1140 2923", "structure_Å": "N1 0.00 0.00 0.78; H2 1.13 -0.91 1.75; O3 1.93 -1.45 1.44; Al(s) -1.45 -0.79 0.02; Al(s) 0.11 1.63 0.01; Al(s) 2.49 -0.18 0.10; Al(s) 1.09 -2.46 0.06"}}, "run_times": ["a search for a fragment's poses with the learned potential PET-MAD (86 atoms): 114 s on 16 vCPUs (AMD EPYC).", "a search for a step's saddles with the learned potential PET-MAD (87 atoms): 1,179 s on 16 vCPUs (Intel Xeon).", "rev-vdW-DF2 search for a saddle and its ends in our DFT code, with the learned potential PET-MAD choosing the steps, 2 runs (87 atoms): 397 to 549 s each on 16 vCPUs (Intel Xeon).", "rev-vdW-DF2 relaxation of a slab in our DFT code (84 atoms): 53 s on 16 vCPUs (Intel Xeon).", "rev-vdW-DF2 single point on a slab in our DFT code, with a search for lower electronic states, 3 runs (84 to 87 atoms): 25 to 516 s each on 16 vCPUs (AMD EPYC, Intel Xeon).", "r²SCAN+rVV10 single point on a slab in our DFT code, with a search for lower electronic states, 2 runs (84 to 87 atoms): 126 to 214 s each on 16 vCPUs (AMD EPYC, Intel Xeon).", "optB88-vdW single point on a slab in our DFT code, with a search for lower electronic states, 2 runs (84 to 87 atoms): 37 to 73 s each on 16 vCPUs (AMD EPYC, Intel Xeon).", "RPBE single point on a slab in our DFT code, with a search for lower electronic states, 2 runs (84 to 87 atoms): 58 to 76 s each on 16 vCPUs (AMD EPYC, Intel Xeon).", "searches for saddles and their ends with a learned potential, and not DFT (87 atoms): 7 s on one shared H100.", "rev-vdW-DF2 force constants of an adsorbate by finite differences in our DFT code (87 atoms): 335 s on 16 vCPUs (Intel Xeon)."]}